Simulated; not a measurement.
{"formula": "Li4Ta3NbO12", "space_group": "R3", "property": "point defect", "of": {"defect": "Ta on Nb's site"}, "method": {"name": "HSE06 supercell at one k-point, with the atoms held where r²SCAN left them after a search in PBEsol, and corrected for its size", "program": "VASP 6.6.1, with our DFT code for the band gap and the permittivities, and pydefect 0.10.1 for the correction", "known_error": "This sort of defect wasn't checked systematically, but donors' levels deeper than 0.1 eV were 0.3 eV from measured ones on average, and anion vacancies' 0.5 eV; it binds localised holes less deeply than our study in r²SCAN, by up to 2 eV in the widest gaps."}, "notes": ["Charges from +4 to −2 were calculated, in a supercell of 80 atoms whose images lie 10.3 Å apart. There, at one mean-value k-point, away from Γ, VASP relaxed 18 defect structures with PBEsol, and then, with r²SCAN, the best at each charge that the defect held. A relaxation stops, often at its first step in the second functional, once it is predicted to gain under 4 meV more in the first or 8 meV in the second, and that gain is counted. One that runs out of steps may have up to 50 meV left. The size correction (after Kumagai and Oba) uses a static permittivity of 32 to 41 by axis.", "Where Ta has a partly filled d or f shell, its levels are less sure, since its structures and spins are r²SCAN's, and a hybrid too can misplace such a shell.", "An electron that might trap itself beside it wasn't sought. Only the nearest neighbours are listed, so longer bonds may be left out.", "In such a compound of Nb and Ta, HSE06's gap may be too wide as well as too narrow, and the levels' depths err with it.", "The remaining notes are on the crystal's structure and ground state.", "In a wide-gap oxide of Ti, V, Nb, Ta, Mo or W, the gap in r²SCAN is typically 0 to 15% below the measured edge of absorption, by our tests."], "caution": "Some of these results are doubtful; see the notes after them.", "structure": {"cell": {"a": 5.136, "c": 27.638}, "sites": [["Li", "3a", 0, 0, 0], ["Li", "3a", 0, 0, 0.2489], ["Li", "3a", 0, 0, 0.4987], ["Li", "3a", 0, 0, 0.7482], ["Ta", "3a", 0, 0, 0.1405], ["Ta", "3a", 0, 0, 0.3905], ["Ta", "3a", 0, 0, 0.8904], ["Nb", "3a", 0, 0, 0.6402], ["O", "9b", 0.0459, 0.7025, 0.3567], ["O", "9b", 0.0469, 0.3439, 0.1067], ["O", "9b", 0.0469, 0.3436, 0.6066], ["O", "9b", 0.0471, 0.703, 0.8567]], "relaxed_in": "r²SCAN", "starting_structure": "an ordered model of a disordered alloy, made by putting other elements into a structure from the Materials Project or the Crystallography Open Database and relaxing it with the learned potential PET-OMat"}, "values": {"host_band_gap_eV": 5.18, "stable_charges": null, "transition_levels": [{"charges": "+3/0", "above_valence_band_eV": null, "below_conduction_band_eV": null}]}, "ground_state": {"method": "r²SCAN", "program": "our DFT code", "energy_above_hull_meV_per_atom": 1, "magnetic_order": "none"}, "notes_on_the_results": {"notes": ["VASP then ran HSE06 on four of the defect's structures and on the perfect cell, with the atoms held. Those are the states that were stable in r²SCAN or might become so, and the hybrid hasn't tested any other charge. The valence-band top is the perfect cell's highest level, moved by r²SCAN's step from its k-point to the true top, and the gap of 5.2 eV is HSE06's by our DFT code. These values leave out spin–orbit coupling, which narrows the ground state's gap by 0.08 eV.", "The study in r²SCAN has these doubts. The closed shell at a charge of +2 came out unstable beside a stable open one, from whose structure it wasn't started. So a lower form or spin of it may have been missed, and its energy and levels aren't settled. A hole traps itself beside it by 0.81 eV, and in the perfect crystal by 0.77 eV, so the defect hardly binds it, and the energy and levels at a charge of +1 aren't counted. The hybrid ran only on its structures, so a level beside a charge of +2 and +1 isn't settled here either.", "As the Fermi level rises through the gap, the defect's charge seems to go from +3 to 0. (+3/0) isn't settled, and came out 0.81 eV above the valence-band top and 4.37 eV below the conduction-band bottom. It takes more than one electron at once (negative U), and there the charge +2 lies 0.15 eV higher and +1 lies 0.18 eV higher. No negative state was found to be stable in the gap.", "Counting from the valence-band top, the study from r²SCAN's energies, in the same gap, has (+3/+1) unsettled at 0.68 eV; (+1/0) at 0.81 eV. That study's energy at a charge of +1 isn't plain r²SCAN's, whose self-interaction tends to spread a carrier. The trapped hole's energy is taken from its orbital, as calculated in the same structure without that carrier. Not all of that study's levels are settled.", "At a charge of 0, it has 6 O at 1.92 to 2.07 Å, where Nb had 6 O at 1.90 to 2.09 Å. At a charge of +3, with one unpaired electron and 89% of the atoms' spin on two O, it has 6 O at 1.85 to 2.20 Å, where Nb had 6 O at 1.90 to 2.09 Å, and lies 0.6 Å off the site, and one O atom has moved 1.0 Å off its site.", "At a charge of +2, HSE06 leaves a force of 0.9 eV/Å, net of any in the perfect cell, on an atom of a localised state that misses being stable by 0.15 eV, so that state might gain up to some tenths of an eV by relaxing. With self-interaction taken out, the study in r²SCAN traps a hole 0.81 eV from the valence-band top, at a charge of +1. Methods can differ by half an eV or more on such a carrier, even on one structure."]}, "run_times": {"this_property": ["Our DFT code, r²SCAN single point (20 atoms, 49 k-points): 9 s on 4 vCPUs (AMD EPYC).", "Our DFT code, HSE06 single point with band energies (20 atoms, 32 k-points, bands at 4 k-points): 54 s on 16 vCPUs (AMD EPYC).", "Our DFT code, r²SCAN single point with band energies (20 atoms, 108 k-points, bands at 4 k-points): 15 s on 4 vCPUs (AMD EPYC).", "Our DFT code, r²SCAN DFPT Γ-point phonons, permittivity and Born charges with their ground state (20 atoms, 49 k-points, 49-point k-mesh for the density and further k-points of its own for the field's response): 32 s on 16 vCPUs (AMD EPYC).", "pydefect, finite-size charge corrections, 27 runs: 2 to 3 s each on 4 vCPUs, summing to 56 s.", "Its runs, timed or not, include those on the perfect crystal, and the semilocal search for the defect's structures."]}}